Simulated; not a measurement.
{"formula": "CdSiP2", "space_group": "I-42d", "property": "sound speeds, the Debye temperature, and rough estimates of the thermal conductivity", "method": {"name": "Christoffel's equation for sound, starting from the crystal as relaxed in vdW-DF2", "program": "VASP 6.6.1", "run_in": "vdW-DF2", "by_quantity": ["Debye temperature, longitudinal speed of sound, transverse speed of sound: vdW-DF2, from the elastic constants"], "in_general": "The elastic constants, from strained cells in the ground state's own method, give the speeds and the Debye temperature. Cahill's model gives the conductivity of a glass, and Slack's formula a rough one for the crystal, with no scattering calculated and the anharmonicity guessed from Poisson's ratio. In our test on 51 measured crystals, with r²SCAN's elastic constants, Slack's was typically off by a factor of 2.6, either way. The ground state's own program gives the stresses. Our own scripts fit the elastic constants to them, and apply the published formulas."}, "structure": {"cell": {"a": 5.86, "c": 10.763}, "sites": [["Cd", "4a", 0, 0, 0], ["Si", "4b", 0, 0, 0.5], ["P", "8d", 0.2986, 0.25, 0.125]], "relaxed_in": "vdW-DF2", "starting_structure": "a calculated one from the Open Quantum Materials Database"}, "values": {"longitudinal_sound_speed_of_a_polycrystal_in_km/s": 5.52, "shear_sound_speed_of_a_polycrystal_in_km/s": 3.18, "Debye_mean_of_the_sound_speeds_in_km/s": 3.5, "highest_sound_speed_in_any_direction_in_km/s": 5.89, "lowest_sound_speed_in_any_direction_in_km/s": 2.5, "acoustic_impedance_of_a_polycrystal_in_MRayl": 20.1, "Debye_temperature_from_the_elastic_constants_in_K": 365, "least_lattice_thermal_conductivity_at_300_K_by_Cahill's_model_in_W/(m_K)": 0.74, "lattice_thermal_conductivity_at_300_K_by_Slack's_formula_in_W/(m_K)": 8.2}, "notes_on_the_results": {"notes": ["Sound, from the elastic constants by VASP's vdW-DF2: in a polycrystal 5.52 km/s lengthwise and 3.18 in shear, from a bulk modulus of 61.9 GPa, a shear modulus of 36.7 GPa and a density of 3.64 g/cm³. Its acoustic impedance is 20.1 MRayl.", "The three waves' speeds in km/s are 5.25, 3.70 and 3.50 along a; 4.86, 3.70 and 3.70 along c. Over all directions they range from 2.50 to 5.89.", "Debye temperature: 365 K, from a mean speed of 3.50 km/s, which is over the single crystal's directions and weights the slowest waves most.", "Cahill's model gives 0.74 W/(m K) at 300 K for the conductivity that its lattice would have as a glass, which is roughly the least that it could have.", "Slack's formula gives 8.2 W/(m K) at 300 K, for 8 atoms in the primitive cell and a Grüneisen parameter of 1.51, which is only guessed from Poisson's ratio, 0.25. No scattering of phonons was calculated."]}, "run_times": {"this_calculation": ["The learned potential PET-OMat, finite-difference Hessian to precondition DFT's relaxation, 4 runs (8 atoms): 8 to 10 s each on 4 vCPUs (Intel Xeon), summing to 36 s.", "VASP, vdW-DF2 relaxation in a fixed cell for the elastic constants, 4 runs (8 atoms, 5×5×5 k-mesh): from 93 s (2 steps) to 2.6 min (3 steps) on 16 vCPUs (AMD EPYC), summing to 8.2 min.", "Together these used 2.2 vCPU-hours."]}}